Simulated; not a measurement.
{"formula": "Sr3CrN4", "space_group": "Pmn2_1", "property": "refractive index and optical absorption", "method": {"name": "r²SCAN by independent particles, moved to HSE06's gap, without excitons, local fields, phonons or spin–orbit coupling", "program": "dft", "known_error": "In our tests on 54 crystals with direct gaps over 1.2 eV, it missed the refractive index measured below the gap by 3% on average, while Abbe numbers were about a quarter too high, and absorption near the edge was often only half the measured."}, "notes": ["The onsets share the error of HSE06's gap. In our tests on eight compounds of Cr, Fe, Co or Ni without moments, HSE06's gap was always wider than the measured one, by 0.5 to 2.3 eV, about as much as it lay above plain r²SCAN's.", "Coordinates of k are in the reciprocal axes of the conventional cell.", "The remaining notes are on the crystal's structure and ground state.", "The gap in r²SCAN is typically 20 to 30% too narrow, by our tests."], "caution": "The crystal's structure or ground state is in some doubt; see the notes after the results.", "structure": {"cell": {"a": 7.723, "b": 6.824, "c": 5.509}, "sites": [["Sr", "2a", 0, 0.1289, 0], ["Sr", "4b", 0.24, 0.3272, 0.4994], ["Cr", "2a", 0, 0.8168, 0.4544], ["N", "2a", 0, 0.0703, 0.5221], ["N", "2a", 0, 0.8055, 0.145], ["N", "4b", 0.194, 0.6975, 0.5413]], "relaxed_in": "r²SCAN", "starting_structure": "a guess, made by putting other elements into a known structure and scaling its cell"}, "values": {"refractive_index_at_long_wavelengths": 2.36, "electronic_permittivity": 5.59, "refractive_index_at_589_nm": 2.58, "refractive_index_at_589_nm_by_polarisation": {"along a": 2.59, "along b": 2.63, "along c": 2.51}, "birefringence_at_long_wavelengths": 0.091, "birefringence_at_589_nm": 0.128, "abbe_number": null, "onset_of_direct_absorption_at_1_per_μm_eV": 2.68, "onset_above_band_gap_eV": 0.22, "onset_of_direct_absorption_at_10_per_μm_eV": 2.96, "direct_absorption_at_589_nm_per_μm": 0, "efficiency_of_an_ideal_solar_cell_0.5_μm_thick_by_direct_absorption_percent": 8.4}, "ground_state": {"method": "r²SCAN", "program": "dft", "energy_above_hull_meV_per_atom": 169, "magnetic_order": "none"}, "notes_on_the_results": {"notes": ["Every transition is moved up by 0.79 eV, which makes the least direct gap 2.54 eV, as in HSE06. The band gap in HSE06 is 2.46 eV, and without phonons nothing is absorbed between the two.", "The transition across r²SCAN's least direct gap, at a point near k = (0, 0.5, 0.24), is forbidden or nearly so: its Kane energy 2|p|²/m is under 0.01 eV. The first transition at that point whose mean Kane energy is 1 eV or more lies 3.00 eV higher.", "Some polarisation reaches 1 per μm at 2.64 eV, and at 2.83 eV all of them do, a spread of 0.20 eV. By axis, it is first reached at 2.64 eV along a, 2.75 eV along b and 2.83 eV along c.", "Up to 10 eV, the mean ε₂, smoothed by 0.1 eV, has peaks of 5.9 at 3.5 eV, 6.1 at 4.7 eV and 7.9 at 6.1 eV.", "The mean index rises by 0.2529 from 656 to 486 nm, for an Abbe number of 6.2, which doesn't count, since the crystal absorbs at or near those wavelengths.", "Sunlight (AM1.5G) offers 6.7 mA/cm² above the band gap of 2.46 eV, of which a film 500 nm thick on a mirror, with no reflection at its front, absorbs 4.2 by direct transitions. With only the radiative loss of a perfect absorber with that gap, a film's efficiency would be 8.4%.", "The remaining notes are on the crystal's structure and ground state.", "The crystal lies 169 meV per atom above another structure of this formula, a measured one (COD 8100364) in space group Pbca."]}, "run_times": {"this_property": ["HSE06 single point with band energies (16 atoms, 36 k-points, bands at 7 k-points): 19 s on 16 vCPUs (AMD EPYC).", "r²SCAN single point with independent-particle optics (16 atoms, 72 k-points, 36-point k-mesh for the optics, 162 bands, k·p interpolation between the k-points): 93 s on 4 vCPUs (AMD EPYC).", "r²SCAN single point with independent-particle optics (16 atoms, 72 k-points, 1 k-point for the optics, 65 empty bands): 48 s on 4 vCPUs (AMD EPYC).", "Together these used 14 vCPU-minutes."]}}